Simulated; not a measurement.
{"defect": "B in place of Si", "passivant": "H", "place": "3.8 Å into the Si from interface 1, Si(001) under Si₃N₄", "stack": "Si₃N₄ on Si(001)", "series": ["H beside an impurity on one Si site of Si (at Si97) in a stack of Si₃N₄ on Si(001), by the impurity", "H beside B on the Si site of Si in a stack of Si₃N₄ on Si(001), by its depth at interface 1, Si(001) under Si₃N₄"], "model": "The clean cell has 253 atoms and is 11.5 × 11.5 Å in the plane. It repeats 19 Å of Si and 10 Å of amorphous Si₃N₄, with no vacuum. In the plane the Si has r²SCAN's lattice constant (a = 5.444 Å). The film is one small network of about 2.9 g/cm³, which stands in for the glass. 12% of its atoms are H, which its band edges and permittivity leave out. The channel's atoms with one, two and three bonds to N number 1, 6 and 2 at interface 1, and 2, 5 and 3 at interface 2. The cell has one twofold N atom and one fourfold N atom. The cell is one of 48 networks that were annealed by switching bonds under a model of springs, with 18 H atoms on chosen sorts of site. The learned potential PET-MAD relaxed the lowest, and r²SCAN chose among eight for a low energy, a clean gap, a small field in the channel and a usual density. The cell was aged until 47 anneals and pushes with PET-MAD proposed nothing that r²SCAN put 0.01 eV lower. r²SCAN then relaxed its atoms and its period. A real interface has many local structures, and this is only one.", "method": "Plane-wave PAW DFT in our DFT code, with waves that fade out about a cutoff of 510 eV and end at 561, the one k-point (¼, ¼, ¼) and 0.01 eV of Gaussian smearing. The meta-GGA r²SCAN and the screened hybrid HSE06 each relaxed all the atoms, at a fixed lattice. The learned potential PET-MAD, which knows no charge, relaxed 46 starts of the bare defect and 78 with the passivant, and proposed their forms. Rough neutral single points, and then the relaxed states' orbitals, suggested which charges could be stable with the Fermi level between about -0.3 and 1.4 eV on HSE06's scale below. No charge past ±4 was tried, nor past ±2 in a cell that differs from the clean one only by an O atom or an added H. r²SCAN relaxed the likeliest forms, and any that were built by rule, with the charge +1, 0 or −1 when bare and +2, +1, 0, −1 or −2 with the passivant. In each charge that the bare defect or the passivated one held, it also relaxed any new form among the lowest two that another learned potential found from those forms and 32 or more distortions. For the bare and the passivated defect that search had two rounds, whose starts and forms are counted together, repeats included. The second had more and other distortions, and handed up to twice as many forms to r²SCAN. HSE06 relaxed the lowest of them, and further starts. Each charge's lowest state was then solved again with a free spin and a search for lower electronic states. A charge counts only if it stays at the defect, and its periodic images are removed by this study's own solution of Komsa and Pasquarello's model for layered dielectrics. The single points are only of the charges that HSE06 holds. So small a cell can't show a shallow level. A layer's band edges are calculated apart, in the same functional on a k-mesh, and lined up by the potential at its inner atoms. They are the bulk material's, and lack a thin layer's confinement, though a monolayer's are those of the lone sheet. A crystal's have r²SCAN's shift from spin–orbit coupling, which nothing else has, and a glass's lie in the tails of its bands. No energy has vibrations or temperature.", "known_errors": "Against 10 measured activation energies of H₂'s reaction with dangling bonds and of the H's loss, with zero-point terms, HSE06 was 0.35 eV off on average (16% of their size). That missed our marks, but beat predicting no change between like cases. The others' mean misses were: HISS 0.36 eV (17%), r²SCAN 0.39 eV (18%). At the Si and Ge of a channel, its barriers counted from H₂ in the gas were on average 0.33 eV too low (21%), and its energies to free an H atom 0.48 eV too high (18%). Some of the measured barriers count from H₂ dissolved in the oxide, which could move that first error by 0.1 eV (6%) either way. Those are all in Si, SiGe, SiC or SiO₂, and no other material's, passivant's or step's energy was checked. r²SCAN's anharmonic X–H stretches were on average 2.6% from 12 measured ones, some of them on free surfaces. That failed our check, as it did no better between like cases than predicting no change. Against 10 measured levels of dangling bonds at Si and SiC under SiO₂, HSE06 was 0.58 eV off on average (28% of the gap). That failed our check, as it did no better between like cases than predicting no change. On Si its +1/0 levels were on average 0.31 eV too low (28%), and its 0/−1 levels 0.13 eV too high (12%). On SiC those of a C adatom over a second-layer C, which may not be the measured centre, were 2.01 eV too high (62%). Against 46 measured levels of main-group defects in bulk crystals, placed in the middle of such stacks' channels, HSE06 gave a value for 43, and was 0.13 eV off on average (7% of the gap). That missed our marks, but beat predicting no change between like cases. Against 24 measured levels of transition metals placed likewise, HSE06 was 0.18 eV off on average (13% of the gap). That passed our check. Against 9 measured levels in insulators, which are less surely assigned, HSE06 gave a value for 7, and was 0.54 eV off on average (8% of the insulator's calculated gap), mostly too low. That missed our marks, but beat predicting no change between like cases. Against 36 measured valence offsets at insulators, HSE06 was 0.73 eV off on average (36% of their size), mostly too low. That missed our marks, but beat predicting no change between like cases. HSE06's isotropic hyperfine couplings were a median of 22% from 9 measured ones. That missed our marks, but beat predicting no change between like cases. This stack's HSE06 barrier for holes from Si into amorphous Si₃N₄, as a mean over its interfaces, is 0.43 eV (23%) under the median of 5 laboratories' measurements. This stack's HSE06 barrier for electrons from the valence edge of Si into amorphous Si₃N₄, as a mean over its interfaces, is 0.20 eV (6%) under one laboratory's measurement. At the nitride's K centre (a dangling bond on Si with three N behind it), HSE06 had the neutral's spin on that Si, as measured, at 6 of 6 sites, and the measured negative U at 2 of 6 sites (with no value at 1). The mean of its two levels was 1.22 eV too low (27% of the gap). This is no independent check. A 4×4 k-mesh moved r²SCAN's formation energies of seven defects by up to 0.03 eV (about 1%) in a stack on Si that is 12 Å wide, and a Si vacancy's by 0.18 eV (about 5%) in one of 11 Å. The search for forms had one round unless the method says two, and it can miss a lower one, above all in a glass. After one round, a harder search put some charge over 0.1 eV lower in r²SCAN in 18 of 70 random defects, by 0.55 eV on average (19% of those formation energies) and up to 1.3. After two, a third round did so in 8 of 50 others, by 0.47 eV on average (23% of those formation energies) and up to 1.0. A state with fewer than two unpaired electrons had our DFT code's light search for lower electronic states, and its standard one lowered none of 180 such states. In 139 defects, VASP's r²SCAN levels on the same structures differed by 0.02 eV on average (0.8% of the first layer's HSE06 gap). In 73 cases drawn at random, a wider search from another seed found a passivated form over 0.1 eV lower in r²SCAN for 21, by up to 3.44 eV (74% of its binding energy). In 69 cases, VASP's r²SCAN binding energy on the same structures differed by 0.03 eV on average (0.5%).", "notes": ["The lone interstitial: In HSE06's charge +1 it brings the new bonds Si55–H254 and Si65–H254. In HSE06's charge −1 it brings the new bond Si55–H254.", "Bare: None of the other charges that were tried gave HSE06 a deep level in that range. This cell can't show a shallow level.", "With the passivant: None of the other charges that were tried gave HSE06 a deep level in that range. This cell can't show a shallow level."], "conventions": "Edges, levels and orbitals count from each functional's own valence edge of Si, where that layer comes nearest to the bare defect, though a lone interstitial inside that layer counts from the edge at its own place. A built-in field makes that edge vary with depth, which moves any energy that changes the charge. A binding energy is what it takes to remove the passivant, and a reaction energy is negative where passivation gives energy off. An energy at an edge or at mid-gap has the Fermi level there in Si, and each defect in its lowest held charge. Atoms keep their numbers in the clean stack, added ones follow those, and z runs across the layers. Each near atom is at its periodic image nearest the defect, so a bond may cross the cell's edge. An IAO charge is an atom's charge in our DFT code's intrinsic atomic orbitals.", "band_edges_eV": {"HSE06": {"Si": {"valence": 0.0, "conduction": 1.13}, "amorphous Si₃N₄": {"valence": -1.53, "conduction": 2.91}}, "HISS": {"Si": {"valence": 0.0, "conduction": 1.41}, "amorphous Si₃N₄": {"valence": -1.82, "conduction": 3.46}}, "TASK": {"Si": {"valence": 0.0, "conduction": 1.0}, "amorphous Si₃N₄": {"valence": -1.42, "conduction": 3.09}}, "r²SCAN": {"Si": {"valence": 0.0, "conduction": 0.76}, "amorphous Si₃N₄": {"valence": -1.19, "conduction": 2.36}}, "G₀W₀ from HSE06, in the bulk crystal, on HSE06's scale, with no like correction to the defect's levels": {"known_error": "G₀W₀'s edges aren't shown to be better than the hybrids'. It has no vertex terms or vibrations, its gap of Si is 1.41 eV, or 26% over the 1.12 measured at room temperature, and a start from r²SCAN made seven crystals' gaps 6 to 15% narrower.", "Si": {"valence": -0.55, "conduction": 0.86}}}, "binding_energy_eV": {"against a free H atom": {"at the valence edge": {"HSE06": 2.88, "HISS": 3.13, "r²SCAN": 2.67}, "at mid-gap": {"HSE06": 2.32, "HISS": 2.43, "r²SCAN": 2.29}, "at the conduction edge": {"HSE06": 1.76, "HISS": 1.73, "r²SCAN": 1.91}}, "against interstitial H, as found at one place 8.5 Å into the Si": {"at the valence edge, where HSE06 gives that the charge +1": {"HSE06": 1.36, "r²SCAN": 1.3}, "at mid-gap, where HSE06 gives that the charge +1": {"HSE06": 1.36, "r²SCAN": 1.3}, "at the conduction edge, where HSE06 gives that the charge −1": {"HSE06": 0.82, "r²SCAN": 1.02}}}, "reaction_energy_at_mid-gap_eV": {"exchanging atoms with H₂ molecules": {"HSE06": -0.06, "HISS": -0.17, "r²SCAN": 0.04}}, "effect on the gap of Si": {"bare, it has the charge −1 across the gap, as a fixed charge or an ionised acceptor; with the passivant, it is neutral across the gap": ["HSE06", "HISS", "r²SCAN"]}, "lowest_held_charges_as_the_Fermi_level_rises_through_that_gap": {"bare": {"HSE06": ["−1"], "HISS": ["−1"], "TASK": ["−1"], "r²SCAN": ["−1"]}, "passivated": {"HSE06": ["0"], "HISS": ["0"], "r²SCAN": ["0"]}}, "charge_transition_levels_eV": {"bare": "No deep level was found.", "passivated": "No deep level was found."}, "agreement_of_the_functionals": {"spread_of_the_binding_energy_at_mid-gap": "0.14 eV, or 6% of HSE06's binding energy", "all_give_the_reaction_with_the_elements_one_sign": false, "all_give_one_effect_on_the_gap": true}, "bare_at_mid-gap_in_HSE06": [{"charge": "−1", "net_spin_moment_mu_B": 0, "atoms": [{"atom": "B254", "bonds_angstrom": {"Si104": 2.065, "Si85": 2.096, "Si87": 2.104, "Si105": 2.118}, "bond_angles_degrees": [97.4, 104.4, 109.3, 110.7, 116.9, 117.8], "iao_charge": -0.78}], "new_bonds_angstrom": {"Si85–B254": 2.1, "Si87–B254": 2.1, "Si104–B254": 2.06, "Si105–B254": 2.12}, "largest_move_of_a_host_atom_angstrom": {"within 5 Å": 0.3, "beyond": 0.09}, "included_correction_for_periodic_images_eV": 0.07}], "passivated_in_HSE06": [{"charge": "0", "net_spin_moment_mu_B": 0, "atoms": [{"atom": "B254", "bonds_angstrom": {"H255": 1.233, "Si104": 2.053, "Si85": 2.07, "Si87": 2.07}, "bond_angles_degrees": [105.7, 106.0, 108.6, 111.0, 111.5, 113.6], "iao_charge": -0.76}, {"atom": "H255", "bonds_angstrom": {"B254": 1.233}, "iao_charge": 0.01}], "new_bonds_angstrom": {"Si85–B254": 2.07, "Si87–B254": 2.07, "Si104–B254": 2.05, "Si105–N245": 2.03, "B254–H255": 1.23}, "largest_move_of_a_host_atom_angstrom": {"within 5 Å": 0.92, "beyond": 0.16}, "included_correction_for_periodic_images_eV": -0.04, "near_atoms_angstrom": {"B254": [0.0, -0.55, -0.29], "H255": [0.0, 0.55, 0.29], "Si85": [-1.69, -0.56, -1.48], "Si87": [1.67, -0.54, -1.52], "Si104": [-0.02, -2.09, 1.07], "Si105": [-0.05, 1.67, 2.44], "Si95": [-0.01, 3.4, 0.3], "Si114": [2.16, 0.62, 2.75], "Si73": [-1.88, 1.42, -2.76], "Si78": [1.85, 1.42, -2.8], "Si109": [-2.27, 0.71, 2.83], "Si99": [3.76, -0.59, -0.43], "Si93": [-3.78, -0.59, -0.37], "Si113": [1.96, -2.39, 2.4], "Si86": [1.83, 3.28, -1.31], "Si83": [-1.88, 3.3, -1.27], "Si94": [0.01, -4.03, -0.35], "Si76": [-1.92, -2.38, -2.95], "Si77": [1.92, -2.37, -2.99]}}], "hydrogen's_vibrations_in_r²SCAN": {"charge": "0", "stretches_with_only_that_bond's_atoms_moving_per_cm": [{"bond": "B254–H255", "length_angstrom": 1.232, "with_H": {"harmonic": 2248, "anharmonic_fundamental": 2111}, "with_D": {"harmonic": 1657, "anharmonic_fundamental": 1582}}], "harmonic_modes_of_its_H_with_all_other_atoms_held_per_cm": [696, 736, 2162], "their_zero_point_energy_eV": {"H": 0.223, "D": 0.158}}, "higher_forms_with_the_passivant": {"charge 0": {"HSE06": [{"eV_higher": 0.1, "net_spin_moment_mu_B": 0, "new_bonds_angstrom": {"Si85–B254": 2.09, "Si87–B254": 2.09, "Si104–B254": 2.05, "Si105–H255": 1.75, "B254–H255": 1.32}}], "r²SCAN": [{"eV_higher": 0.05, "net_spin_moment_mu_B": 0, "new_bonds_angstrom": {"Si85–B254": 2.09, "Si87–B254": 2.09, "Si104–B254": 2.05, "Si105–H255": 1.74, "B254–H255": 1.33}}, {"eV_higher": 0.41, "net_spin_moment_mu_B": 0, "new_bonds_angstrom": {"Si85–H255": 1.64, "Si87–B254": 2.09, "Si104–B254": 2.05, "Si105–B254": 2.1, "B254–H255": 1.34}}, {"eV_higher": 0.69, "net_spin_moment_mu_B": 0, "new_bonds_angstrom": {"Si85–B254": 2.11, "Si87–B254": 2.15, "Si104–H255": 1.64, "Si105–B254": 2.14, "B254–H255": 1.29}}, {"eV_higher": 0.92, "net_spin_moment_mu_B": 0, "new_bonds_angstrom": {"Si85–B254": 2.1, "Si86–H255": 1.63, "Si87–B254": 2.11, "Si95–H255": 1.61, "Si104–B254": 2.08, "Si105–B254": 2.12}, "broken_bonds_angstrom": {"Si86–Si95": 3.21}}, {"eV_higher": 0.96, "net_spin_moment_mu_B": 0, "new_bonds_angstrom": {"Si73–H255": 1.61, "Si83–H255": 1.59, "Si85–B254": 2.1, "Si87–B254": 2.1, "Si104–B254": 2.07, "Si105–B254": 2.13}, "broken_bonds_angstrom": {"Si73–Si83": 3.2}}]}}, "charges_tried_and_not_held_with_the_passivant": {"r²SCAN": {"+2": "a hole lay in the stack's own filled states, wholly or in part", "+1": "a hole lay in the stack's own filled states, wholly or in part"}}, "run_times": ["r²SCAN relaxation in our DFT code, 24 runs (253 to 254 atoms): 48 to 325 s each on 16 vCPUs (AMD EPYC, Intel Xeon).", "search of the defect's forms with the learned potential PET-MAD, 6 runs (253 to 254 atoms): 202 to 778 s each on 16 vCPUs (AMD EPYC).", "r²SCAN single point with a search for lower states in our DFT code, 4 runs (253 to 254 atoms): 81 to 164 s each on 16 vCPUs (AMD EPYC).", "r²SCAN rough single points on the proposed forms in our DFT code, 11 runs (253 to 254 atoms): 26 to 352 s each on 16 vCPUs (AMD EPYC, Intel Xeon).", "r²SCAN relaxation in our DFT code, 45 runs (253 to 254 atoms): 11 to 30 s each on one H100.", "relaxations with a learned potential, and not DFT, 14 runs (253 to 254 atoms): 4 to 19 s each on one shared H100.", "r²SCAN single point with a search for lower states in our DFT code, 4 runs (253 to 254 atoms): 11 to 20 s each on one H100.", "HSE06 relaxation in our DFT code (253 atoms): 280 s on 16 vCPUs (AMD EPYC).", "HSE06 single point with a search for lower states in our DFT code (253 atoms): 389 s on 32 vCPUs (AMD EPYC).", "HSE06 relaxation in our DFT code, 11 runs (253 to 254 atoms): 14 to 31 s each on one H100.", "HSE06 single point with a search for lower states in our DFT code, 3 runs (253 to 254 atoms): 31 to 41 s each on one H100.", "HISS single point with a search for lower states in our DFT code, 2 runs (253 to 254 atoms): 51 to 77 s each on one H100.", "HISS single point with a search for lower states in our DFT code (253 atoms): 376 s on 32 vCPUs (AMD EPYC).", "TASK single point with a search for lower states in our DFT code (253 atoms): 11 s on one H100.", "TASK single point with a search for lower states in our DFT code (253 atoms): 80 s on 16 vCPUs (AMD EPYC).", "r²SCAN displacements of hydrogen in our DFT code (254 atoms): 892 s on 16 vCPUs (Intel Xeon).", "HSE06 relaxation in our DFT code (254 atoms): 26 s on one H200.", "HSE06 single point with a search for lower states in our DFT code, 2 runs (254 atoms): 33 s each on one H200."]}